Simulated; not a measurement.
{"formula": "Rb4GeSiO6", "space_group": "Cm", "property": "band gap", "method": {"name": "HSE06, without phonons or spin–orbit coupling, but for the values that name the coupling", "program": "dft", "known_error": "In our tests on crystals other than halides to which it gave 4 to 6 eV, HSE06 missed 14 measured band gaps by 0.4 eV on average, nearly always too narrow, and 28 edges of absorption by as much, either way."}, "notes": ["Coordinates of k are in the reciprocal axes of the conventional cell."], "structure": {"cell": {"a": 11.541, "b": 6.032, "c": 8.114, "beta": 126.86}, "sites": [["Rb", "2a", 0, 0, 0], ["Rb", "2a", 0.1215, 0, 0.6754], ["Rb", "2a", 0.3706, 0, 0.5427], ["Rb", "2a", 0.7478, 0, 0.1281], ["Ge", "2a", 0.6764, 0, 0.5173], ["Si", "2a", 0.4374, 0, 0.1519], ["O", "2a", 0.2846, 0, 0.114], ["O", "2a", 0.437, 0, 0.9548], ["O", "2a", 0.6742, 0, 0.7263], ["O", "2a", 0.839, 0, 0.5544], ["O", "4b", 0.0483, 0.2949, 0.3225]], "relaxed_in": "r²SCAN", "starting_structure": "a calculated one from the Open Quantum Materials Database"}, "values": {"band_gap_eV": 5.13, "gap_type": "indirect", "valence_top_at": "zone-boundary point k = (1, 0, −0.5)", "conduction_bottom_at": "Γ", "least_direct_gap_eV": 5.21, "least_direct_gap_at": "Γ", "band_gap_with_spin_orbit_eV": 5.14}, "ground_state": {"method": "r²SCAN", "program": "dft", "energy_above_hull_meV_per_atom": 16, "band_gap_eV": 4.09, "magnetic_order": "none"}, "notes_on_the_results": {"notes": ["The gap with spin–orbit coupling is HSE06's, plus the 0.01 eV that the coupling adds to the gap in r²SCAN on this structure.", "The remaining notes are on the crystal's structure and ground state.", "The crystal's relaxation began in space group P1 with 12 atoms in the primitive cell, and ended within 0.03 Å of the higher symmetry of space group Cm."]}, "run_times": {"this_property": ["HSE06 single point with band energies (12 atoms, 3×3×3 k-mesh, bands at 7 k-points): 41 s on 16 vCPUs (Intel Xeon).", "r²SCAN+SOC single point with band energies (12 atoms, 48 k-points, with a search for the band edges over many further k-points): 87 s on 16 vCPUs (Intel Xeon).", "Together these used 34 vCPU-minutes.", "Of these, the runs added for a study of the band edges with spin–orbit coupling (methods run: r²SCAN+SOC) used 23 vCPU-minutes.", "A calculation may also rest on runs that weren't added for it."]}}